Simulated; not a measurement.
{"formula": "Ba2MnO3", "space_group": "C2/c", "property": "magnetocrystalline anisotropy and orbital moments", "method": {"name": "r²SCAN with spin–orbit coupling, in the projected form, by second variation, without the spins' canting", "program": "dft", "known_error": "On insulators with first-row d³ or high-spin d⁵ ions in our tests, it missed the measured anisotropy by up to 0.35 meV per magnetic atom. On eight of those in the DFT code, second variation missed by up to 0.13 meV, which was half of that crystal's measured value, and gave the wrong sign for one with a tiny anisotropy. r²SCAN has no unique form for spins that can tilt. On 60 random magnets with small cells, in the DFT code but with older PAW data and coarser k-meshes, the spin–orbit part in its multicollinear form, which we trust less, differed from the projected form's by a median of 21%, and had the other sign for 6."}, "notes": ["The anisotropy is for 0 K, and includes the dipolar energy.", "An element's sites are numbered as they come in the structure.", "The remaining notes are on the crystal's structure and ground state.", "A measured crystal that otherwise matches it is reported with a distortion to a lower symmetry, which the calculated one lacks.", "In our tests on oxides of divalent Mn or Ni, the gap in r²SCAN with a U was mostly too narrow, by up to 1.8 eV.", "r²SCAN+U can choose the wrong magnetic order, or give one to a crystal that really has none."], "caution": "Some of these results are doubtful; see the notes after them.", "values": {"anisotropy_constant_MJ_per_m3": 0.0058, "anisotropy_energy_meV_per_magnetic_atom": 0.0039, "easy_axis": "b", "hard_axis": "[1 0 0.31]", "direction_is_clear_of_the_known_error": false}, "structure": {"cell": {"a": 5.824, "b": 11.602, "c": 12.697, "beta": 93.76}, "sites": [["Ba", "8f", 0.2291, 0.2056, 0.3498], ["Ba", "8f", 0.2354, 0.1051, 0.9263], ["Mn", "8f", 0.2155, 0.4968, 0.8322], ["O", "4e", 0, 0.0051, 0.25], ["O", "4e", 0, 0.3928, 0.25], ["O", "8f", 0.1842, 0.3269, 0.8683], ["O", "8f", 0.2276, 0.0978, 0.5357]], "relaxed_in": "r²SCAN+U (U = 1.7 eV on Mn)", "starting_structure": "a measured one from the Crystallography Open Database"}, "ground_state": {"method": "r²SCAN+U", "program": "dft", "energy_above_hull_meV_per_atom": 0, "magnetic_order": "antiferromagnetic"}, "notes_on_the_results": {"notes": ["In the calculated order, spins are opposed in all of the Mn–Mn pairs at 3.16 Å and in all at 4.03 Å. The real crystal's pattern can be another.", "Spin–orbit coupling is added to the collinear state by second variation. In r²SCAN the spin moments within atomic spheres are Mn ±3.75, O4 ±0.07, O3 ±0.04 μB. This calculation leaves out the U, so its moments and gap differ from the ground state's. Without spin–orbit coupling, and on a rough k-mesh, the gap is about 2.3 eV.", "The easiest direction comes out as b. Spins along [1 0 −0.72] cost 0.0039 meV per magnetic atom more, and along [1 0 0.31], the hardest, 0.0866. The barrier between the first two is K = 0.0058 MJ/m³. K is less than semilocal functionals usually miss by in an insulator, so which direction is easier isn't settled.", "In meV per magnetic atom, the energy along [1 0 −0.72] less that along b is made of −0.0223 from spin–orbit coupling in second variation and +0.0262 from the dipolar fields between the atoms (without a sample's shape). Half the change in each element's spin–orbit energy is Ba +0.0149, Mn −0.0349, O −0.0022. That splits what two elements cause together equally between them, and would add up to the first part if second order were exact.", "Orbital moments projected on orthogonalised (Löwdin) atomic orbitals are all under 0.002 μB.", "The dipolar part is summed over the spin density of the run without spin–orbit coupling. It leaves out each atom's field on itself, taking an atom to be all the points that lie nearest to it. With touching spheres as the atoms, it would be +0.0138 meV per magnetic atom, in place of +0.0262.", "In its projected form, r²SCAN sees the spin density only along the direction that is being tested, so a tilt of the spins away from that direction has no exchange field. Symmetry lets the spins cant when they lie along some of these directions. The projected form leaves out the energy of that canting, which can exceed the whole anisotropy, and reverse its sign. Second variation in the multicollinear form, which includes canting but can also give an ion a false anisotropy, above all one of spin ½, would make the whole energy along [1 0 −0.72] less that along b +0.0071 meV per magnetic atom, in place of +0.0039.", "The finest k-mesh has 192 points, with a smearing of 0.05 eV. The directions are compared by their free energies at that smearing. The PAW data and the cutoff, of 594 eV, are the defaults of the DFT code.", "The remaining notes are on the crystal's structure and ground state.", "The crystal's relaxation began in space group Cc with 24 atoms in the primitive cell, and ended within 0.03 Å of the higher symmetry of space group C2/c."]}, "run_times": {"this_property": ["r²SCAN single point (24 atoms, 24 k-points, spin-polarised): 50 s on 8 vCPUs (Intel Xeon).", "NumPy and SciPy, dipolar sum over the spin density: 28 s on 8 vCPUs (Intel Xeon).", "r²SCAN single point with force-theorem magnetic anisotropy, continued from the converged state, 3 runs (24 atoms, 24 k-points, spin-polarised): from 2.6 min to 12 min (192-point k-mesh for the non-self-consistent bands) on 8 vCPUs (Intel Xeon), summing to 24 min.", "Together these used 3.4 vCPU-hours."]}}